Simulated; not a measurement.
{"formula": "K2Ag2US4", "space_group": "C2/m", "property": "refractive index and optical absorption", "method": {"name": "r²SCAN by independent particles, moved to HSE06's gap, without excitons, local fields, phonons or spin–orbit coupling", "program": "dft", "known_error": "We have no test on magnets, and in our tests on 54 other crystals with direct gaps over 1.2 eV, it missed the refractive index measured below the gap by 3% on average."}, "notes": ["Spin–orbit coupling, which is left out, splits a partly filled f shell, and may change the gap and this spectrum markedly.", "The onsets share the error of HSE06's gap. We have no test on such magnets, and in our tests on four magnetic dioxides of actinides HSE06 missed the measured gap by 0.3 eV on average.", "Coordinates of k are in the reciprocal axes of the conventional cell.", "The remaining notes are on the crystal's structure and ground state.", "A partly filled 5f shell has several states in r²SCAN, and a calculation can end in one that is up to 0.1 eV per atom above the lowest, with another gap and another ranking of the magnetic orders.", "The ground state's moments on uranium are the spins alone, without the orbital moments that spin–orbit coupling brings. The real moments on uranium, and their order, may be quite different, or they may vanish.", "r²SCAN puts the filled 5f levels of uranium too high and the empty ones too low, so the real gap may be much wider than r²SCAN's.", "With spin–orbit coupling a gap in r²SCAN is usually too narrow, so it needn't be nearer the real one than the gap without.", "r²SCAN can choose the wrong magnetic order, or give one to a crystal that really has none."], "caution": "Some of these results are doubtful; see the notes after them.", "structure": {"cell": {"a": 14.337, "b": 4.156, "c": 9.178, "beta": 127.07}, "sites": [["K", "4i", 0.3671, 0, 0.2857], ["Ag", "4i", 0.3131, 0, 0.6283], ["U", "2a", 0, 0, 0], ["S", "4i", 0.0739, 0, 0.3569], ["S", "4i", 0.3526, 0, 0.9349]], "relaxed_in": "r²SCAN", "starting_structure": "a calculated one, made by putting other elements into a structure from the Materials Project or the Crystallography Open Database and relaxing it with the learned potential PET-OMat"}, "values": {"refractive_index_at_long_wavelengths": 2.23, "electronic_permittivity": 4.96, "refractive_index_at_589_nm": 2.34, "refractive_index_at_589_nm_by_polarisation": {"at 8° from a": 2.19, "nearly perpendicular to the ab plane": 2.38, "along b": 2.44}, "birefringence_at_long_wavelengths": 0.178, "birefringence_at_589_nm": 0.254, "abbe_number": null, "onset_of_direct_absorption_at_1_per_μm_eV": 2.71, "onset_above_band_gap_eV": 0.46, "onset_of_direct_absorption_at_10_per_μm_eV": 3.26, "direct_absorption_at_589_nm_per_μm": 0, "efficiency_of_an_ideal_solar_cell_0.5_μm_thick_by_direct_absorption_percent": 7.5}, "ground_state": {"method": "r²SCAN", "program": "dft", "energy_above_hull_meV_per_atom": 0, "magnetic_order": "ferromagnetic", "kind_of_order_is_decided_in_this_method": false}, "notes_on_the_results": {"notes": ["Every transition is moved up by 1.74 eV, which makes the least direct gap 2.44 eV, as in HSE06. The band gap in HSE06 is 2.26 eV, and without phonons nothing is absorbed between the two.", "The transition across r²SCAN's least direct gap, at the zone-boundary point k = (0, 0, 0.5), is forbidden or nearly so: its Kane energy 2|p|²/m is under 0.01 eV. No transition at that point up to 3.0 eV higher has a mean Kane energy of 1 eV.", "Some polarisation reaches 1 per μm at 2.68 eV, and at 2.85 eV all of them do, a spread of 0.18 eV. The first polarisation lies perpendicular to the ab plane and the last at 16° from c, 54° apart.", "Up to 9 eV, the mean ε₂, smoothed by 0.1 eV, has peaks of 1.9 at 3.3 eV, 5.1 at 6.5 eV and 6.3 at 8.4 eV.", "The mean index rises by 0.1258 from 656 to 486 nm, for an Abbe number of 10.7, which doesn't count, since the crystal absorbs at or near those wavelengths.", "Sunlight (AM1.5G) offers 9.7 mA/cm² above the band gap of 2.26 eV, of which a film 500 nm thick on a mirror, with no reflection at its front, absorbs 4.2 by direct transitions. With only the radiative loss of a perfect absorber with that gap, a film's efficiency would be 7.5%. That is as uncertain as the absorption near the edge.", "The shift exceeds the gap that it corrects, so the strength of the absorption near the edge is uncertain. Where that absorption is strong, the index is uncertain too, even at long wavelengths. In a magnet one shift for all transitions is crude, and those within an ion's own shell, which colour many such crystals, are missing. With uranium, spin–orbit coupling could lower the edge by anything from almost nothing to about 1.2 eV, and no value from this spectrum is corrected for that. If p, d or f levels of uranium form a band edge, spin–orbit coupling mixes them, which can brighten a weak or forbidden transition, though not one that parity forbids, and can shrink the spread between polarisations. r²SCAN misplaces the f levels of uranium, so the transitions from or to them are unreliable.", "The remaining notes are on the crystal's structure and ground state.", "The magnetic order is undecided, since the states that were compared may fill their orbitals differently."]}, "run_times": {"this_property": ["HSE06 single point with band energies, 2 runs (9 atoms, 45 k-points, bands at 5 k-points, spin-polarised): 6.0 to 7.9 min each on 16 vCPUs.", "PBEsol+U single point, 3 runs (9 atoms, 16 k-points, spin-polarised): 9 to 47 s each on 4 vCPUs (Intel Xeon 6975P-C), summing to 67 s.", "PBEsol+U search for the lowest filling of the orbitals (9 atoms, 16 k-points, spin-polarised, light settings): 3.1 min on 4 vCPUs (Intel Xeon 6975P-C).", "r²SCAN single point with independent-particle optics, 2 runs (9 atoms, 200 k-points, spin-polarised): 5.7 min (1 k-point for the optics, 26 empty bands) and 33 min (53 empty bands, k·p interpolation between the k-points) on 4 vCPUs (Intel Xeon Platinum 8375C).", "Together these used 6.6 vCPU-hours."]}}